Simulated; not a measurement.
{"formula": "Sc12Cu5Bi", "space_group": "Immm", "property": "electric field gradients and quadrupole couplings", "method": {"name": "r²SCAN", "program": "dft", "known_error": "In our tests on 74 crystals, none a known magnet or with a U, 83 quadrupole couplings lay typically 10% from the measured ones, but small ones can be far off, and in four salts with nearly degenerate d orbitals Fe's Mössbauer splittings were mostly 1.6 to 3 times too large."}, "notes": ["The gradients are for atoms at rest. Vzz is the tensor's principal value of largest size. A coupling is the size of eQVzz/h, for the isotope's tabulated quadrupole moment Q (Stone, IAEA, INDC(NDS)-0833, 2021, and for Bi arXiv:2503.19488). A site's number counts its element's sites in the structure's order. The gradients are calculated with harder PAW data than usual, which can change the gradients at elements other than Bi by about a tenth.", "Spin–orbit coupling is left out, which can move the gradients at and beside Bi. In our tests it moved some heavy elements' by next to nothing, and Bi's in Bi₂Se₃ by over half.", "The gradients are those of the magnetic state, whose order, uneven filling of the orbitals or slight distortion can give a site a gradient or an asymmetry that the structure's symmetry forbids. Where it makes a site's atoms differ, the largest is given. An NQR line leaves out the hyperfine field of that order, which would split it."], "caution": "Some of these results are doubtful; see the notes after them.", "values": {"sites": {"Sc1": {"Vzz_1e21_V_per_m2": -1.28, "asymmetry": 0.98, "isotope": "45Sc", "quadrupole_coupling_size_MHz": 6.81, "highest_NQR_line_MHz": 1.31}, "Sc2": {"Vzz_1e21_V_per_m2": -2.15, "asymmetry": 0.14, "isotope": "45Sc", "quadrupole_coupling_size_MHz": 11.5, "highest_NQR_line_MHz": 2.45}, "Sc3": {"Vzz_1e21_V_per_m2": -4.08, "asymmetry": 0.66, "isotope": "45Sc", "quadrupole_coupling_size_MHz": 21.7, "highest_NQR_line_MHz": 4.44}, "Cu1": {"Vzz_1e21_V_per_m2": -2.64, "asymmetry": 0.13, "isotope": "63Cu", "quadrupole_coupling_size_MHz": 14.0, "highest_NQR_line_MHz": 7.04}, "Cu2": {"Vzz_1e21_V_per_m2": 6.3, "asymmetry": 0.78, "isotope": "63Cu", "quadrupole_coupling_size_MHz": 33.5, "highest_NQR_line_MHz": 18.4}, "Cu3": {"Vzz_1e21_V_per_m2": -4.14, "asymmetry": 0.09, "isotope": "63Cu", "quadrupole_coupling_size_MHz": 22.0, "highest_NQR_line_MHz": 11.0}, "Bi": {"Vzz_1e21_V_per_m2": 9.86, "asymmetry": 0.79, "Vzz_axis": "along a", "isotope": "209Bi", "quadrupole_coupling_size_MHz": 101, "highest_NQR_line_MHz": 15.9}}}, "structure": {"cell": {"a": 8.89, "b": 8.902, "c": 9.472}, "sites": [["Sc", "8l", 0, 0.2996, 0.3152], ["Sc", "8m", 0.2005, 0, 0.2214], ["Sc", "8n", 0.1787, 0.2792, 0], ["Cu", "2a", 0, 0, 0], ["Cu", "4e", 0.3611, 0, 0], ["Cu", "4j", 0.5, 0, 0.3751], ["Bi", "2c", 0.5, 0.5, 0]], "relaxed_in": "r²SCAN", "starting_structure": "a calculated one from the Alexandria database"}, "ground_state": {"method": "r²SCAN", "program": "dft", "energy_above_hull_meV_per_atom": 39, "magnetic_order": "ferromagnetic", "kind_of_order_is_decided_in_this_method": false}, "notes_on_the_results": {"notes": ["By Löwdin's projections, Bi's p orbital along the axis of Vzz holds 1.39 electrons, and the two across it 1.40 each on average. These counts move charge from anions to cations, so they compare only between sites with like neighbours, and to about 0.03 electron. In our tests an imbalance of under 0.2 electron followed the gradient poorly.", "At Sc1, Sc2, Sc3, Cu1, Cu2 and Cu3, a coarser mesh of k-points may change the gradient by up to a quarter, or by 0.04 × 10²¹ V/m² where it is small.", "Where the asymmetry is near 1, Vzz's sign and axis say little.", "The remaining notes are on the crystal's structure and ground state.", "The magnetic order is undecided, since the lowest states are too close to rank with confidence. DFT often gives a metal weak moments that the real one lacks, so this one's may not be real."]}, "run_times": {"this_property": ["r²SCAN single point with electric field gradients, 2 runs (18 atoms, spin-polarised, 800 eV cutoff): 3.4 min (256 k-points) and 9.0 min (500 k-points) on 16 vCPUs (Intel Xeon).", "r²SCAN single point (18 atoms, 256 k-points, spin-polarised): 63 s on 16 vCPUs (AMD EPYC).", "Together these used 3.6 vCPU-hours."]}}